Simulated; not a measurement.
{"formula": "Ga3AlN4", "space_group": "Cm", "property": "point defect", "of": {"defect": "Ni on Ga's site", "site": ["Ga", "2a", 0, 0, 0]}, "method": {"name": "HSE06 supercell at one k-point, with the atoms held where r²SCAN left them after a search in PBEsol, and corrected for its size", "program": "VASP 6.6.1, with our DFT code for the band gap and the permittivities, and pydefect 0.10.1 for the correction", "known_error": "Twelve levels of V to Ni in five semiconductors, none an oxide or halide, lay 0.2 eV too near the valence band on average and up to 0.75."}, "notes": ["Where Ni has a partly filled d or f shell, its levels are less sure, since its structures and spins are r²SCAN's, and a hybrid too can misplace such a shell.", "Only the nearest neighbours are listed, so longer bonds may be left out.", "The remaining notes are on the crystal's structure and ground state.", "The gap in r²SCAN is typically 20 to 30% too narrow, by our tests."], "caution": "Some of these results are doubtful; see the notes after them.", "structure": {"cell": {"a": 11.647, "b": 3.164, "c": 5.477, "beta": 118.05}, "sites": [["Ga", "2a", 0, 0, 0], ["Ga", "2a", 0.2487, 0, 0.5817], ["Ga", "2a", 0.498, 0, 0.4964], ["Al", "2a", 0.7482, 0, 0.0808], ["N", "2a", 0.1908, 0, 0.1837], ["N", "2a", 0.4379, 0, 0.7712], ["N", "2a", 0.6879, 0, 0.6937], ["N", "2a", 0.9332, 0, 0.2651]], "relaxed_in": "r²SCAN", "starting_structure": "an ordered model of a disordered alloy, made by putting other elements into a structure from the Materials Project or the Crystallography Open Database and relaxing it with the learned potential PET-OMat"}, "values": {"host_band_gap_eV": 3.73, "stable_charges": [0, -1], "transition_levels": [{"charges": "0/-1", "above_valence_band_eV": 1.83, "below_conduction_band_eV": 1.9}]}, "ground_state": {"method": "r²SCAN", "program": "our DFT code", "energy_above_hull_meV_per_atom": 4, "magnetic_order": "none"}, "notes_on_the_results": {"notes": ["Charges from +3 to −3 were calculated, in a supercell of 72 atoms whose images lie 9.5 Å apart. There, at one mean-value k-point, away from Γ, VASP relaxed 34 defect structures with PBEsol, and then, with r²SCAN, the best at each charge that the defect held. A relaxation stops, often at its first step in the second functional, once it is predicted to gain under 4 meV more in the first or 8 meV in the second, and that gain is counted. One that runs out of steps may have up to 50 meV left. The size correction (after Kumagai and Oba) uses a static permittivity of 9.0 to 10.1 by axis. Of three sites it is on the one that is lowest at a charge of −1, by 0.02 and 0.07 eV in PBEsol. Its other charges were started only there, and on another site its levels may differ.", "VASP then ran HSE06 on five of the defect's structures and on the perfect cell, with the atoms held. Those are the states that were stable in r²SCAN or might become so, and the hybrid hasn't tested any other charge. The valence-band top is the perfect cell's highest level, moved by r²SCAN's step from its k-point to the true top, and the gap of 3.7 eV is HSE06's by our DFT code.", "As the Fermi level rises through the gap, the defect's charge goes from 0 to −1. (0/−1) lies 1.83 eV above the valence-band top and 1.90 eV below the conduction-band bottom. No positive state was found to be stable in the gap (though the crossing (+1/0) lies only 0.01 eV inside the valence band).", "Counting from the valence-band top, the study from r²SCAN's energies, in the same gap, has (+2/+1) at 0.02 eV; (+1/0) at 0.52 eV; (0/−1) at 2.25 eV. Not all of that study's levels are settled.", "At a charge of −1, with two unpaired electrons and 88% of the atoms' spin on one Ni, it has 4 N at 2.00 Å, where Ga had 4 N at 1.93 to 1.96 Å. At a charge of 0, with three unpaired electrons and 70% of the atoms' spin on one Ni, it has 4 N at 1.93 to 1.96 Å, where Ga had 4 N at 1.93 to 1.96 Å.", "HSE06 often makes so wide a gap too narrow, by a few tenths of an eV or, in the widest, by over 2 eV, so levels may lie further from one edge or both than is given, and one just inside the true gap may be missed.", "Another form of this crystal is 1 meV per atom lower, so this one may be unstable to a distortion that this supercell can't hold."]}, "run_times": {"this_property": ["Our DFT code, r²SCAN single point (8 atoms, 120 k-points): 7 s on 4 vCPUs (AMD EPYC).", "Our DFT code, HSE06 single point (8 atoms, 135 k-points): 28 s on 16 vCPUs (AMD EPYC).", "Our DFT code, r²SCAN single point with band energies (8 atoms, 243 k-points, bands at 4 k-points): 7 s on 4 vCPUs (AMD EPYC).", "Our DFT code, r²SCAN DFPT Γ-point phonons, permittivity and Born charges with their ground state (8 atoms, 200 k-points, further k-points of its own for the field's response): 19 s on 16 vCPUs (AMD EPYC).", "pydefect, finite-size charge corrections, 41 runs: 2 to 3 s each on 4 vCPUs, summing to 94 s.", "Its runs, timed or not, include those on the perfect crystal, and the semilocal search for the defect's structures."]}}